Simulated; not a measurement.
{"formula": "Bi2NiMnO6", "space_group": "C2/c", "property": "band gap and magnetic moments under pressure", "method": {"name": "r²SCAN+U (U = 2.4 eV on Ni and 1.7 eV on Mn), from cells of slightly less and more volume with the shape and atoms relaxed, at 0 K", "program": "dft", "known_error": "In our tests of r²SCAN on nine mostly stiff crystals without moments, the gap's dE/d ln V was on average 1.0 eV from the measured one and its dE/dP 7 meV per GPa, though a soft crystal's error per GPa can be many times that, and those tests say nothing of a magnet's slopes."}, "notes": ["The slopes leave out spin–orbit coupling, which can change them.", "The remaining notes are on the crystal's structure and ground state.", "In our tests on oxides, the gap in r²SCAN with a U missed measured ones by 0.5 eV on average, and was about as often too wide as too narrow.", "r²SCAN+U can choose the wrong magnetic order, or give one to a crystal that really has none."], "caution": "The crystal's structure or ground state is in some doubt; see the notes after the results.", "values": {"gap_slope_with_pressure_meV_per_GPa": 24.2, "gap_slope_with_log_volume_eV": -3.26, "least_direct_gap_slope_with_log_volume_eV": -3.24, "log_moment_slope_with_log_volume": 0.26, "hydrostatic_bulk_modulus_GPa": 135}, "structure": {"cell": {"a": 9.479, "b": 5.432, "c": 9.583, "beta": 107.8}, "sites": [["Bi", "8f", 0.1324, 0.2206, 0.6248], ["Ni", "4e", 0, 0.2379, 0.25], ["Mn", "4c", 0.25, 0.25, 0], ["O", "8f", 0.0912, 0.1938, 0.0819], ["O", "8f", 0.1512, 0.0382, 0.8426], ["O", "8f", 0.1604, 0.4648, 0.3862]], "relaxed_in": "r²SCAN+U (U = 2.4 eV on Ni and 1.7 eV on Mn)", "starting_structure": "a calculated one from the Materials Project"}, "ground_state": {"method": "r²SCAN+U", "program": "dft", "energy_above_hull_meV_per_atom": 15, "band_gap_eV": 1.35, "band_gap_with_spin_orbit_eV": 1.27, "magnetic_order": "ferromagnetic"}, "notes_on_the_results": {"notes": ["With 2% less and more volume (steps of 0.02 in ln V), and the shape and atoms relaxed, in the same magnetic order, the pressure changes by +2.86 and −2.53 GPa, which is a bulk modulus of 135 GPa. Each 1% of volume changes a by 0.36%, b by 0.43% and c by 0.24%, and the angles too.", "The r²SCAN+U gap changes by +65 meV when squeezed and by −65 meV when stretched, so dE/d ln V is −3.26 eV and dE/dP is 24.2 meV per GPa.", "The least direct gap changes by +64 meV when squeezed and by −66 meV when stretched, so its dE/d ln V is −3.24 eV and its dE/dP is 24.0 meV per GPa.", "The integral of the spin density's size, which is 0.54 μB per atom, changes by −0.51% when squeezed and by +0.55% when stretched, so d ln m/d ln V is 0.26. The net moment doesn't change.", "The remaining notes are on the crystal's structure and ground state.", "The crystal's relaxation began in space group C2 with 20 atoms in the primitive cell, and ended within 0.03 Å of the higher symmetry of space group C2/c.", "The gap depends on the magnetic order: on the k-points of the final runs in r²SCAN+U, an order with opposed spins at +13.3 meV per Ni or Mn atom has a gap about 0.3 eV wider than the given order's."]}, "run_times": {"this_property": ["r²SCAN+U relaxation in a fixed cell, 7 runs (20 atoms, 192 k-points, spin-polarised): from 45 s (2 steps) to 2.2 min (5 steps) on 16 vCPUs (AMD EPYC), summing to 11 min.", "r²SCAN+U single point with band energies, 3 runs (20 atoms, 192 k-points, spin-polarised): from 26 s (bands at 63 k-points) to 35 s (bands at 64 k-points) on 16 vCPUs (AMD EPYC), summing to 89 s.", "Together these used 3.3 vCPU-hours."]}}